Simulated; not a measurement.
{"series": "Loss of an alkene from NEtMe in M(NEtMe)(OMe)3, in the gas", "what_changes": "the central atom, M", "about": "These values are gathered from the members' own records, and the series may have further members that aren't given here. A pair of members is compared in the methods that have both. The methods disagree on it if two put it in opposite orders, each by more than any stated margin, and it's otherwise too close to tell if one is within that margin. Signs are counted likewise. A percentage is null where the mean size is within the margin. Agreement between methods doesn't show that they're right.", "quantities": [{"quantity": "the reaction's enthalpy at 298 K, in kJ/mol", "methods_and_checks": ["Single points, in Gaussian bases, on PBE0-D3(BJ) structures, with shared vibrational and spin–orbit terms. CCSD(T) is in a triple-zeta basis, with MP2's correction to quadruple zeta. A member may never have been made. The check that follows covers only the members that are marked as within it. On 16 measured enthalpies of reductive elimination (of H2, CH4, SiH4 or a halogen, mostly from groups 13 and 14), ωB97M-V is off by a mean of 11 kJ/mol (3.7%), and passes the marks that were set beforehand."], "members": [{"member": "Ti(NEtMe)(OMe)3", "ωB97M-V": 83.5, "PBE0-D3(BJ)": 98.2, "r²SCAN-D4": 90.4, "ωB97M(2)": 88.4, "CCSD(T)": 84.7}, {"member": "Zr(NEtMe)(OMe)3", "ωB97M-V": 84.8, "PBE0-D3(BJ)": 98.8, "r²SCAN-D4": 90.8, "ωB97M(2)": 88.1, "CCSD(T)": 83.8}, {"member": "Hf(NEtMe)(OMe)3", "ωB97M-V": 83.9, "PBE0-D3(BJ)": 97.1, "r²SCAN-D4": 89.2, "ωB97M(2)": 87.9, "CCSD(T)": 81.7}, {"member": "Si(NEtMe)(OMe)3", "ωB97M-V": 78.9, "PBE0-D3(BJ)": 91.5, "r²SCAN-D4": 82.5, "ωB97M(2)": 80.5, "CCSD(T)": 75.4}], "agreement": {"margin": 4.0, "all methods": {"on_each_member's_sign": {"agree": 4, "disagree": 0}, "on_each_pair's_order": {"agree": 3, "disagree": 0, "too_close_to_tell": 3}}, "PBE0-D3(BJ) against ωB97M-V": {"on_each_member's_sign": {"agree": 4, "disagree": 0}, "on_each_pair's_order": {"agree": 3, "disagree": 0, "too_close_to_tell": 3}, "mean_difference": 13.6, "mean_absolute_difference_as_percent_of_the_mean_size": 16.5, "mean_absolute_difference_in_changes_between_members_as_percent_of_their_mean_size": null}, "r²SCAN-D4 against ωB97M-V": {"on_each_member's_sign": {"agree": 4, "disagree": 0}, "on_each_pair's_order": {"agree": 3, "disagree": 0, "too_close_to_tell": 3}, "mean_difference": 5.45, "mean_absolute_difference_as_percent_of_the_mean_size": 6.6, "mean_absolute_difference_in_changes_between_members_as_percent_of_their_mean_size": null}, "ωB97M(2) against ωB97M-V": {"on_each_member's_sign": {"agree": 4, "disagree": 0}, "on_each_pair's_order": {"agree": 3, "disagree": 0, "too_close_to_tell": 3}, "mean_difference": 3.45, "mean_absolute_difference_as_percent_of_the_mean_size": 4.2, "mean_absolute_difference_in_changes_between_members_as_percent_of_their_mean_size": null}, "CCSD(T) against ωB97M-V": {"on_each_member's_sign": {"agree": 4, "disagree": 0}, "on_each_pair's_order": {"agree": 3, "disagree": 0, "too_close_to_tell": 3}, "mean_difference": -1.38, "mean_absolute_difference_as_percent_of_the_mean_size": 2.4, "mean_absolute_difference_in_changes_between_members_as_percent_of_their_mean_size": null}}}, {"quantity": "the saddle point's enthalpy over the separate reactants at 298 K, in kJ/mol", "methods_and_checks": ["Single points, in Gaussian bases, on PBE0-D3(BJ) structures, with shared vibrational and spin–orbit terms. CCSD(T) is in a triple-zeta basis, with MP2's correction to quadruple zeta. A member may never have been made. The check that follows covers only the members that are marked as within it. A check on 9 measured activation energies (of β-hydride elimination from alkyls of B, Al and Ga, and of the decay of SiH4, Si2H6 and GeH4) missed its marks, as only 5 gave a saddle in PBE0. With ωB97M-V added for such saddles, 9 of the same cases give one, and ωB97M-V is off by a mean of 10 kJ/mol (6.3%), and most on Si2H6, whose saddle lies under its products. Its changes between like molecules are 83% off, and too few are clear for a verdict."], "members": [{"member": "Ti(NEtMe)(OMe)3", "ωB97M-V": 278.7, "PBE0-D3(BJ)": 270.6, "r²SCAN-D4": 262.5, "ωB97M(2)": 277.3, "CCSD(T)": 275.1}, {"member": "Zr(NEtMe)(OMe)3", "ωB97M-V": 278.9, "PBE0-D3(BJ)": 272.9, "r²SCAN-D4": 267.8, "ωB97M(2)": 279.5, "CCSD(T)": 278.0}, {"member": "Hf(NEtMe)(OMe)3", "ωB97M-V": 279.9, "PBE0-D3(BJ)": 274.1, "r²SCAN-D4": 269.5, "ωB97M(2)": 280.6, "CCSD(T)": 278.4}, {"member": "Si(NEtMe)(OMe)3", "ωB97M-V": 286.1, "PBE0-D3(BJ)": 282.4, "r²SCAN-D4": 277.0, "ωB97M(2)": 287.4, "CCSD(T)": 286.3}], "agreement": {"margin": 4.0, "all methods": {"on_each_member's_sign": {"agree": 4, "disagree": 0}, "on_each_pair's_order": {"agree": 3, "disagree": 0, "too_close_to_tell": 3}}, "PBE0-D3(BJ) against ωB97M-V": {"on_each_member's_sign": {"agree": 4, "disagree": 0}, "on_each_pair's_order": {"agree": 3, "disagree": 0, "too_close_to_tell": 3}, "mean_difference": -5.9, "mean_absolute_difference_as_percent_of_the_mean_size": 2.1, "mean_absolute_difference_in_changes_between_members_as_percent_of_their_mean_size": null}, "r²SCAN-D4 against ωB97M-V": {"on_each_member's_sign": {"agree": 4, "disagree": 0}, "on_each_pair's_order": {"agree": 3, "disagree": 0, "too_close_to_tell": 3}, "mean_difference": -11.7, "mean_absolute_difference_as_percent_of_the_mean_size": 4.2, "mean_absolute_difference_in_changes_between_members_as_percent_of_their_mean_size": null}, "ωB97M(2) against ωB97M-V": {"on_each_member's_sign": {"agree": 4, "disagree": 0}, "on_each_pair's_order": {"agree": 3, "disagree": 0, "too_close_to_tell": 3}, "mean_difference": 0.3, "mean_absolute_difference_as_percent_of_the_mean_size": 0.4, "mean_absolute_difference_in_changes_between_members_as_percent_of_their_mean_size": null}, "CCSD(T) against ωB97M-V": {"on_each_member's_sign": {"agree": 4, "disagree": 0}, "on_each_pair's_order": {"agree": 3, "disagree": 0, "too_close_to_tell": 3}, "mean_difference": -1.45, "mean_absolute_difference_as_percent_of_the_mean_size": 0.6, "mean_absolute_difference_in_changes_between_members_as_percent_of_their_mean_size": null}}}]}